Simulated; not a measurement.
{"formula": "Sr2Ag6GaAl", "space_group": "C2/m", "property": "optical response and colour of a metal", "method": {"name": "r²SCAN", "program": "dft", "known_error": "In our tests on 21 metals, its reflectance near 633 nm missed the measured one by 4 percentage points in the median, but by 19 to 28 in copper, TiN and AuAl₂, and in an earlier test by 38 in VN."}, "notes": ["The spectrum is that of independent particles, without local fields or spin–orbit coupling. The free electrons' damping isn't calculated, but taken as 0.1 eV. The transitions between bands are smeared by 0.1 eV, and their lifetimes, which would smooth peaks and dips, are left out.", "A reflectance is a flat surface's at normal incidence, and the colour is that of its mirror reflection in daylight. They and ε are means over polarisations. The film is free-standing and has that mean ε, and the sunlight is AM1.5G. The sphere is far smaller than the wavelength, and a value for a range is a mean over photon energy.", "r²SCAN puts the filled d bands of Ag too high, so any transitions from them begin too low, in a true metal by some tenths of an eV.", "The lowest plasmon is taken as the first energy at which ε₁ rises through zero with an ε₂ under 2, or under 5 if that zero is sharp. The strongest peak of energy loss can lie far higher. Over 8 eV ε₁ often grazes zero, so the plasmon can be many eV wide, and another zero could have counted. Its energy hasn't been tested against measurement."], "structure": {"cell": {"a": 12.826, "b": 5.797, "c": 8.575, "beta": 131.77}, "sites": [["Sr", "4i", 0.2513, 0, 0.7002], ["Ag", "4i", 0.2503, 0, 0.1161], ["Ag", "8j", 0.0196, 0.2495, 0.7687], ["Ga", "2a", 0, 0, 0], ["Al", "2d", 0, 0.5, 0.5]], "relaxed_in": "r²SCAN", "starting_structure": "a calculated one from the Alexandria database"}, "values": {"unscreened_plasma_energy_of_free_electrons_eV": 3.83, "least_unscreened_plasma_energy_over_polarisations_eV": 3.67, "polarisation_of_plasmon_and_onset": "none, as they are those of the mean ε", "lowest_plasmon_eV": 8.11, "interband_onset_eV": null, "reflectance_percent": {"450 nm": 66, "550 nm": 68, "633 nm": 68, "650 nm": 68}, "permittivity_at_633_nm": {"ε1": -10, "ε2": 13}, "interband_ε2": {"0.5 eV": 89, "0.75 eV": 71, "1 eV": 38, "1.25 eV": 25, "1.5 eV": 18, "2 eV": 12, "3 eV": 4.5, "5 eV": 3.5}, "plasmonic_quality_−ε1/ε2_at_633_nm": 0.79, "colour_CIELAB": {"L*": 86, "a*": -2, "b*": 2, "C*": 2}, "sunlight_absorbed_by_an_opaque_piece_percent": 30, "daylight_through_a_10_nm_film_percent": 33, "width_of_hyperbolic_range_eV": 0.0, "absorption_of_a_small_sphere_in_water_um2_per_um3": {"400 to 700 nm": 29, "700 to 1350 nm": 4.9}, "mean_interband_ε2_from_800_to_2500_nm": 47}, "ground_state": {"method": "r²SCAN", "program": "dft", "energy_above_hull_meV_per_atom": 103, "magnetic_order": "none"}, "notes_on_the_results": {"notes": ["The free electrons' plasma energy is 3.83 eV (4.0 at 9° from c, 3.8 nearly perpendicular to the bc plane and 3.7 along b). With the transitions between bands, the lowest plasmon lies at 8.11 eV, where the mean ε₁ rises through zero and ε₂, with the free electrons' part, is 1.5.", "Up to 8 eV, the mean ε₂ of the transitions between bands has a local peak of 3.8 at 5.3 eV. It is already over 1 at 0.3 eV, the lowest energy that is looked at, so no onset is given. A clear window, in which it stays under 1 just above the plasmon, is looked for only where the plasmon lies under 5 eV.", "At 633 nm, by axis, ε is −16 + 7.7i at 3° from c, −8.5 + 13i along b and −5.2 + 17i nearly perpendicular to the bc plane. Depending on the polarisation, the reflectance runs from 58 to 82%, a contrast of 24 points.", "Between 0.5 and 5 eV, a small sphere of it in water absorbs with its most prominent peak at 3.60 eV, where its cross-section for each volume is 112 μm² per μm³ and ε is −3.0 + 2.4i for the polarisation that absorbs most. The sphere's plasmon needs ε₁ near −3.5 and a small ε₂.", "From 5.01 eV to 5.33 eV, ε₁ is negative for one polarisation and positive for another, and that is the widest of several such stretches. But to count as hyperbolic it has to be larger in size than ε₂ in both, and no such range is 0.05 eV wide. Within that stretch it comes nearest at 5.16 eV, where ε is −0.61 + 4.2i along b and 0.15 + 3.4i nearly perpendicular to the ab plane."]}, "run_times": {"this_property": ["r²SCAN single point with independent-particle optics (10 atoms, 288 k-points, 144-point k-mesh for the optics, 153 bands, k·p interpolation between the k-points): 77 s on 16 vCPUs (Intel Xeon)."]}}